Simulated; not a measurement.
{"formula": "Na2LiGdI6", "space_group": "C2", "property": "effective masses", "method": {"name": "r²SCAN+rVV10 without spin–orbit coupling or phonons, as the bare bands' conductivity masses, averaged over each edge's carriers at 300 K", "program": "The DFT code and BoltzTraP2 26.3.1"}, "notes": ["A carrier's mass is the harmonic mean over directions.", "The distance to the next band is the least at one k-point, among the states within 0.1 eV of the edge.", "A density-of-states mass is that of one band with both spins which would hold as many carriers.", "Spin–orbit coupling on its heavy atoms can change the masses markedly.", "The moments are held in their order, which a real crystal may have lost at 300 K. Another order, even of nearly the same energy, can halve or double a heavy mass.", "Values are capped at 50 mₑ. A heavier mass is only rough, and the interpolation's noise can make it far too light.", "Coordinates of k are in the reciprocal axes of the conventional cell.", "The remaining notes are on the crystal's structure and ground state.", "The gap of a halide in r²SCAN+rVV10 is typically 25 to 35% too narrow, by our tests.", "With spin–orbit coupling a gap in r²SCAN+rVV10 is usually too narrow, so it needn't be nearer the real one than the gap without.", "r²SCAN+rVV10 can choose the wrong magnetic order, or give one to a crystal that really has none."], "caution": "Some of these results are doubtful; see the notes after them.", "structure": {"cell": {"a": 7.632, "b": 13.127, "c": 7.721, "beta": 110.02}, "sites": [["Na", "2a", 0, 0, 0], ["Na", "2b", 0, 0.4977, 0.5], ["Li", "2a", 0, 0.6625, 0], ["Gd", "2a", 0, 0.333, 0], ["I", "4c", 0.2405, 0.5011, 0.2433], ["I", "4c", 0.2399, 0.6727, 0.7593], ["I", "4c", 0.2447, 0.3266, 0.7584]], "relaxed_in": "r²SCAN+rVV10", "starting_structure": "a calculated one, made by putting other elements into a structure from the Materials Project or the Crystallography Open Database and relaxing it with the learned potential PET-OMat"}, "values": {"electron_mass_mₑ": "over 50", "electron_masses_by_direction_mₑ": {"at 18° from the normal to the bc plane": "over 50", "along b": "over 50", "at 18° from c": "over 50"}, "electron_density_of_states_mass_mₑ": 30, "effective_density_of_conduction_states_at_300_K_per_cm3": 4.1e+21, "conduction_bottom_at": "zone-boundary point k = (0.5, 0.5, −0.5)", "distance_to_the_next_conduction_band_of_its_spin_eV": 0.03, "distance_to_the_conduction_bottom_of_the_other_spin_eV": 0.77, "hole_mass_mₑ": 1.8, "hole_masses_by_direction_mₑ": {"at 8° from the normal to the bc plane": 1.4, "along b": 1.7, "at 8° from c": 2.3}, "hole_density_of_states_mass_mₑ": 2.5, "effective_density_of_valence_states_at_300_K_per_cm3": 9.7e+19, "valence_top_at": "Γ", "distance_to_the_next_valence_band_of_its_spin_eV": 0.0, "distance_to_the_valence_top_of_the_other_spin_eV": 0.08}, "ground_state": {"method": "r²SCAN+rVV10", "program": "dft", "energy_above_hull_meV_per_atom": 8, "magnetic_order": "ferromagnetic", "kind_of_order_is_decided_in_this_method": false}, "notes_on_the_results": {"notes": ["Electrons, whose edge lies at the zone-boundary point k = (0.5, 0.5, −0.5): 1400 mₑ at 18° from the normal to the bc plane, 1700 along b and 2500 at 18° from c, with a harmonic mean of 1800. Their density-of-states mass, that of one band with both spins which would hold as many carriers as all their valleys do, is 30.1 mₑ. At the edge's own wavevector, the next band of its spin lies 0.05 eV higher. Among the states within 0.1 eV of the edge, that vertical distance falls to about 0.03 eV. The other spin's edge lies about 0.77 eV higher.", "Two bands of one spin meet at the valence top, to within 5 meV.", "HSE06 puts the conduction bottom at zone-boundary point k = (0, 1, 0), so the electrons' masses may differ from these.", "The conduction bottom is probably gadolinium's empty 4f level, as it chiefly was in 161 of the 162 similar crystals with such heavy electrons whose edges we analysed. The electrons' masses then depend strongly on where that level falls, and in one repeat a second code's was nearly three times as heavy.", "The remaining notes are on the crystal's structure and ground state.", "The magnetic order is undecided, since the lowest states are too close to rank with confidence. The spins lie 7.6 Å or more apart and hardly couple, so they would be paramagnetic at all but the lowest temperatures."], "on_the_method": {"known_error": "We have no test on magnets or on bands as narrow as its electrons', whose masses depend strongly on the functional, and whose real carriers often hop as small polarons."}}, "run_times": {"this_property": ["r²SCAN+rVV10 single point with band energies, 7 runs (10 atoms, 180 k-points, spin-polarised): from 26 s (bands at 1 k-point) to 1.7 min (bands at 293 k-points) on 16 vCPUs (Intel Xeon), summing to 8.5 min.", "BoltzTraP2, band interpolation and Boltzmann transport (10 atoms, 18 bands, 646 irreducible k-points): 41 s on 4 vCPUs (Intel Xeon).", "Together these used 2.3 vCPU-hours."]}}